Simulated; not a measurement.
{"formula": "MgBeSn2As4", "space_group": "I-4", "property": "electronic permittivity and Born charges", "method": {"name": "HSE06 perturbation theory, with the ions held, on the structure from r²SCAN+rVV10", "program": "dft", "known_error": "In our tests of HSE06 on 19 crystals without moments, the electronic permittivity was typically 2% from the measured one, and at worst 35% too low."}, "notes": ["The indices and the reflectance, at normal incidence, hold well below the gap and above the vibrations, and the polarisability is by Clausius and Mossotti's relation. A single permittivity is a mean over directions, and the single index and the reflectance follow from the mean electronic permittivity. The principal indices are listed lowest first, and the birefringence is their spread.", "Tensors have x along a and y in the plane of a and b, and a Born tensor is that of the atom at its site's listed position, with a row for each direction of the field. An element's sites are numbered in the structure's order.", "The structure's stability wasn't tested in HSE06.", "The values leave out spin–orbit coupling.", "The remaining notes are on the crystal's structure and ground state.", "With spin–orbit coupling a gap in r²SCAN+rVV10 is usually too narrow, so it needn't be nearer the real one than the gap without."], "caution": "Some of these results are doubtful; see the notes after them.", "structure": {"cell": {"a": 5.787, "c": 11.729}, "sites": [["Mg", "2a", 0, 0, 0], ["Be", "2c", 0, 0.5, 0.25], ["Sn", "2b", 0, 0, 0.5], ["Sn", "2d", 0, 0.5, 0.75], ["As", "8g", 0.2217, 0.273, 0.1341]], "relaxed_in": "r²SCAN+rVV10", "starting_structure": "a calculated one from the Open Quantum Materials Database"}, "values": {"electronic_permittivity": 10.4, "refractive_index": 3.22, "principal_refractive_indices": [3.219, 3.219, 3.224], "birefringence": 0.005, "reflectance_below_the_gap": 0.277, "electronic_polarisability_Å3_per_formula_unit": 35.5, "electronic_permittivity_tensor": [[10.4, 0, 0], [0, 10.4, 0], [0, 0, 10.4]], "born_charges_e": [{"site": "Mg", "mean": 1.74, "tensor": [[1.72, 0.38, 0], [-0.38, 1.72, 0], [0, 0, 1.79]]}, {"site": "Be", "mean": 1.35, "tensor": [[1.44, -0.47, 0], [0.47, 1.44, 0], [0, 0, 1.17]]}, {"site": "Sn1", "mean": 2.29, "tensor": [[2.05, -0.58, 0], [0.58, 2.05, 0], [0, 0, 2.78]]}, {"site": "Sn2", "mean": 2.41, "tensor": [[2.49, 0.53, 0], [-0.53, 2.49, 0], [0, 0, 2.23]]}, {"site": "As", "mean": -1.95, "tensor": [[-1.82, 0.21, 0.01], [0.14, -2.03, -0.26], [-0.13, -0.45, -1.99]]}]}, "ground_state": {"method": "r²SCAN+rVV10", "program": "dft", "energy_above_hull_meV_per_atom": 23, "magnetic_order": "none"}, "notes_on_the_results": {"notes": ["Where the gap without exact exchange is narrow or closed, as it is here, HSE06's electronic permittivity can be far off.", "The remaining notes are on the crystal's structure and ground state.", "At its size, the gap in r²SCAN+rVV10 is typically 20 to 40% too narrow, by our tests, and can be under half the real one."]}, "run_times": {"this_property": ["HSE06 single point (8 atoms, 4×4×4 k-mesh): 23 s on 16 vCPUs (AMD EPYC).", "HSE06 DFPT permittivity and Born charges with their ground state (8 atoms, 4×4×4 k-mesh, 6×6×6 k-mesh for the field's response in a reduced basis, 8×8×8 k-mesh for the sum of the electric susceptibility, 2×2×2 k-mesh for the exact exchange in that response): 9.4 min on 32 vCPUs (AMD EPYC).", "Together these used 5.1 vCPU-hours."]}}